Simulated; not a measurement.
{"formula": "CrMnIr2", "space_group": "P4/mmm", "property": "magnetic ground state among collinear orders", "method": {"name": "r²SCAN", "program": "dft", "known_error": "On metals of V to Ni other than oxides and halides in our tests, it told rightly whether a magnet has a net moment or is an antiferromagnet in 82 of 96, made strong magnets' net moments 14% too large on average, and gave moments to 13 of 22 that have no magnetic order. Its competing phases and elements may have used any of our builds. Put on one zero, their energies agreed within 0.13 meV per atom in nine of ten, but about one magnetic run in fifty ended in another state."}, "notes": ["The moments are spins alone, and a site's is that within a sphere whose radius is about 0.4 of its atom's shortest bond.", "The values with spin–orbit coupling rest on a further run, with no atom moved and the spins started along c. All the others leave it out.", "Moments that are too large can reverse the polarisation's sign, as they do in iron.", "In our tests r²SCAN made most magnetic metals' net moments too large, a few by over half. A weak moment can be several times too large, and even a large one may not be real."], "caution": "Some of these results are doubtful; see the notes after them.", "structure": {"cell": {"a": 3.84, "c": 3.678}, "sites": [["Cr", "1a", 0, 0, 0], ["Mn", "1c", 0.5, 0.5, 0], ["Ir", "2e", 0, 0.5, 0.5]], "relaxed_in": "r²SCAN", "starting_structure": "a calculated one from the Alexandria database"}, "values": {"magnetic_order": "ferrimagnetic", "kind_of_order_is_decided_in_this_method": true, "net_moment_μB_per_formula_unit": 0.43, "magnetisation_T": 0.092, "site_moments_μB": {"Cr": -2.73, "Mn": 3.31}, "spin_polarisation_at_fermi_level_percent": -28, "with_spin_orbit": {"sizes_of_spin_moments_μB": {"Cr": 2.71, "Mn": 3.31}, "net_spin_moment_μB_per_formula_unit": 0.45}, "without_it_on_the_same_k_points": {"sizes_of_spin_moments_μB": {"Cr": 2.73, "Mn": 3.31}, "net_spin_moment_μB_per_formula_unit": 0.42}, "list_of_orders": [{"order": "the ground state's order (spins opposed in all of the Cr–Mn pairs at 2.72 Å and none of the Cr–Cr pairs at 3.68 Å)", "energy_meV_per_magnetic_atom": -461}, {"order": "spins opposed in half of the Cr–Mn pairs at 2.72 Å and all of the Cr–Cr pairs at 3.68 Å", "energy_meV_per_magnetic_atom": -221}, {"order": "spins opposed in all of the Cr–Mn pairs at 2.72 Å and all of the Cr–Cr pairs at 3.68 Å", "energy_meV_per_magnetic_atom": -216}, {"order": "parallel spins", "energy_meV_per_magnetic_atom": 0}]}, "ground_state": {"method": "r²SCAN", "program": "dft", "energy_above_hull_meV_per_atom": 0}, "notes_on_the_results": {"notes": ["By their coarse meshes of k-points, the list's energies can be several meV off.", "The polarisation is averaged over about 0.1 eV, and is negative since it favours the minority spin.", "Spins are opposed in all of the Cr–Mn pairs at 2.72 Å and in none of the Cr–Cr pairs at 3.68 Å.", "This is the lowest state found from 23 collinear starts. The list's distances and energies, per Cr or Mn atom, are from rougher runs with fewer k-points, on one structure close to the final one. With the two compared states relaxed and with the full k-points, this state lies 285 meV per Cr or Mn atom below parallel spins. The list leaves out further states, from −123 up."]}}